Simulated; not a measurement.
{"formula": "Cs3RbPu2Br9", "space_group": "C2/m", "property": "magnetic ground state among collinear orders", "method": {"name": "r²SCAN+U (U = 1 eV on Pu)", "program": "dft", "known_error": "Our tests don't give its error for the magnetic order of a compound of Np or Pu, and it can choose the wrong order, or give one to a crystal that really has none."}, "notes": ["The moments are spins alone, and a site's is that within a sphere whose radius is about 0.4 of its atom's shortest bond.", "The values with spin–orbit coupling rest on a further run, with no atom moved and the spins started along c. All the others leave it out. A small change in an actinide's spin doesn't show that the coupling matters little.", "The polarisation is averaged over about 0.1 eV.", "In our tests, r²SCAN+U put plutonium's dihalides, Pu₂Cl₅ and Pu₂Br₅ 40 to 110 meV per atom below mixtures of the metal and the trihalide. That is doubtful, since a study of the phase diagram of Pu and PuCl₃ found no lower chloride (Los Alamos report LADC-5728).", "The moments on plutonium are the spins alone, without the orbital moment, which opposes the spin and is usually as large or larger. The real moments on plutonium, and their order, may be quite different, and in many such metals they vanish. With five 5f electrons plutonium's real moment is about 1 μB at most, and with six it is zero, so a larger spin here doesn't mean a larger real moment."], "caution": "Some of these results are doubtful; see the notes after them.", "structure": {"cell": {"a": 14.226, "b": 8.256, "c": 11.494, "beta": 90.49}, "sites": [["Cs", "2a", 0, 0, 0], ["Cs", "4i", 0.33, 0, 0.7368], ["Rb", "2c", 0, 0, 0.5], ["Pu", "4i", 0.3347, 0, 0.1616], ["Br", "2b", 0, 0.5, 0], ["Br", "4e", 0.25, 0.25, 0], ["Br", "4i", 0.1675, 0, 0.2964], ["Br", "8j", 0.0764, 0.2396, 0.7158]], "relaxed_in": "r²SCAN+U (U = 1 eV on Pu)", "starting_structure": "a calculated one from the Alexandria database"}, "values": {"magnetic_order": "ferromagnetic", "kind_of_order_is_decided_in_this_method": false, "net_moment_μB_per_formula_unit": 11.0, "magnetisation_T": 0.19, "site_moments_μB": {"Pu": 5.16}, "spin_polarisation_at_fermi_level_percent": 100, "whole_band_gap_of_the_insulating_spin_eV": 4.85, "with_spin_orbit": {"sizes_of_spin_moments_μB": {"Pu": 5.0}, "net_spin_moment_μB_per_formula_unit": 10.73}, "without_it_on_the_same_k_points": {"sizes_of_spin_moments_μB": {"Pu": 5.16}, "net_spin_moment_μB_per_formula_unit": 11.0}, "list_of_orders": [{"order": "parallel spins", "energy_meV_per_magnetic_atom": 0}, {"order": "spins opposed in none of the Pu–Pu pairs at 6.02 Å, none at 6.04 Å and all at 9.06 Å", "energy_meV_per_magnetic_atom": 0.0}, {"order": "spins opposed in all of the Pu–Pu pairs at 6.02 Å, none at 6.04 Å and none at 9.06 Å", "energy_meV_per_magnetic_atom": 0.8}, {"order": "spins opposed in all of the Pu–Pu pairs at 6.02 Å, none at 6.04 Å and all at 9.06 Å", "energy_meV_per_magnetic_atom": 1.1}, {"order": "spins opposed in all of the Pu–Pu pairs at 6.02 Å, all at 6.04 Å and all at 9.06 Å", "energy_meV_per_magnetic_atom": 31}]}, "ground_state": {"method": "r²SCAN+U", "program": "dft", "energy_above_hull_meV_per_atom": 15}, "notes_on_the_results": {"notes": ["By their coarse meshes of k-points, the list's energies can be several meV off.", "The crystal's relaxation began in space group P-3m1 with 15 atoms in the primitive cell, and didn't keep that symmetry.", "The lowest calculated mixture of competing phases rests on the fitted energy of Pu, with which that metal's compounds can be off by 1 eV for each of its atoms. Alloys and other metal-rich compounds of Pu are left out in r²SCAN+U, and one of them might lower the mixture.", "The magnetic order is undecided, since the lowest states are too close to rank with confidence. One of them has opposed spins and no net moment, and the values are for another. The pairs that Br bridges at over 140° are Pu–Br–Pu at 6.02 Å (180°) and 6.04 Å (180°).", "This is the lowest state found from 12 collinear starts. The list's distances and energies, per Pu, are from rougher runs with fewer k-points, on the structure relaxed from parallel spins. With the full k-points, and relaxed only where that promised a gain, the best other state lies within 0.1 meV per Pu of it. The list leaves out further states, from +9.1 up.", "The electrons with a U may settle in several states, and this is the lowest that a search found in this cell. The orbitals with a U have less symmetry than the starting structure, and the atoms were free to follow. An order of f orbitals can distort a crystal far more here than it really does. A run that starts from free atoms' orbitals, with high parallel spins, ends instead in another metallic state. That lies 19 meV per atom above the lowest state that a search of the orbitals finds, with both on a starting guess that a learned potential had relaxed and DFT hadn't.", "The ground state's Fermi level lies about 0.2 eV above a gap of about 0.9 eV, with 1 electron between them for every 15 atoms, and about 0.1 eV below a gap of about 0.6 eV, with 1 hole between them for every 15 atoms. It is a half-metal, with its gap in the minority spin.", "The crystal comes out as a metal with its U, which suits insulators: a U favours moments, and an order of charges or orbitals that would open a gap can be missed."]}}